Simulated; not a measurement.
{"formula": "Ti8Au2C3N3", "space_group": "P-3m1", "property": "electric field gradients and quadrupole couplings", "method": {"name": "r²SCAN", "program": "dft", "known_error": "These runs use's own PAW data, which differ from the ground state's."}, "notes": ["The gradients are for atoms at rest. Vzz is the tensor's principal value of largest size. A coupling is the size of eQVzz/h, for the isotope's tabulated quadrupole moment Q (Stone, IAEA, INDC(NDS)-0833, 2021). A site's number counts its element's sites in the structure's order.", "Spin–orbit coupling is left out, which can move the gradients at and beside Au. In our tests it moved some heavy elements' by next to nothing, and Bi's in Bi₂Se₃ by over half."], "structure": {"cell": {"a": 3.04, "c": 23.374}, "sites": [["Ti", "2c", 0, 0, 0.1559], ["Ti", "2c", 0, 0, 0.3482], ["Ti", "2d", "1/3", "2/3", 0.0518], ["Ti", "2d", "1/3", "2/3", 0.447], ["Au", "2d", "1/3", "2/3", 0.2522], ["C", "1a", 0, 0, 0], ["C", "2d", "1/3", "2/3", 0.8906], ["N", "1b", 0, 0, 0.5], ["N", "2d", "1/3", "2/3", 0.6043]], "relaxed_in": "r²SCAN", "starting_structure": "a calculated one from the Open Quantum Materials Database"}, "values": {"sites": {"Ti1": {"Vzz_1e21_V_per_m2": 2.74, "asymmetry": 0.0, "isotope": "49Ti", "quadrupole_coupling_size_MHz": 16.4, "highest_NQR_line_MHz": 3.51}, "Ti2": {"Vzz_1e21_V_per_m2": 1.81, "asymmetry": 0.0, "isotope": "49Ti", "quadrupole_coupling_size_MHz": 10.8, "highest_NQR_line_MHz": 2.32}, "Ti3": {"Vzz_1e21_V_per_m2": -0.06, "asymmetry": 0.0, "isotope": "49Ti", "quadrupole_coupling_size_MHz": 0.377, "highest_NQR_line_MHz": 0.081}, "Ti4": {"Vzz_1e21_V_per_m2": -0.09, "asymmetry": 0.0, "isotope": "49Ti", "quadrupole_coupling_size_MHz": 0.543, "highest_NQR_line_MHz": 0.116}, "Au": {"Vzz_1e21_V_per_m2": -34.1, "asymmetry": 0.0, "Vzz_axis": "along c", "isotope": "197Au", "quadrupole_coupling_size_MHz": 451, "highest_NQR_line_MHz": 225}, "C1": {"Vzz_1e21_V_per_m2": 0.42, "asymmetry": 0.0}, "C2": {"Vzz_1e21_V_per_m2": 0.32, "asymmetry": 0.0}, "N1": {"Vzz_1e21_V_per_m2": -0.55, "asymmetry": 0.0, "isotope": "14N", "quadrupole_coupling_size_MHz": 0.271, "highest_NQR_line_MHz": 0.203}, "N2": {"Vzz_1e21_V_per_m2": -0.23, "asymmetry": 0.0, "isotope": "14N", "quadrupole_coupling_size_MHz": 0.113, "highest_NQR_line_MHz": 0.085}}}, "ground_state": {"method": "r²SCAN", "program": "dft", "energy_above_hull_meV_per_atom": 46, "magnetic_order": "none"}, "notes_on_the_results": {"notes": ["By Löwdin's projections in the DFT code, Au's d orbitals hold 9.60 electrons, and dxy + dx²−y² − (dxz + dyz)/2 − dz² is +0.07, with z along the axis of Vzz. These counts move charge from anions to cations, so they compare only between sites with like neighbours, and to about 0.03 electron. A positive imbalance makes Vzz more positive, but uneven p orbitals, which aren't counted, often outweigh it.", "The gradient at Au is less sure than the known error says. Those of linear gold(I) were 11 to 38% too small, and those of square-planar gold(III) up to 1.9 mm/s off, most of all where the measured one is near zero.", "At Ti1, Ti2, Ti3, Ti4, C1, C2, N1 and N2, a coarser mesh of k-points may change the gradient by up to a quarter, or by 0.04 × 10²¹ V/m² where it is small."]}, "run_times": {"this_property": ["r²SCAN single point with electric field gradients (16 atoms, 1,089 k-points): 40 s on 4 vCPUs (Intel Xeon).", "r²SCAN single point with electric field gradients on a coarser k-mesh as a check (16 atoms, 576 k-points): 39 s on 4 vCPUs (Intel Xeon).", "r²SCAN single point (16 atoms, 576 k-points): 14 s on 16 vCPUs (AMD EPYC).", "Together these used 9.0 vCPU-minutes."]}}